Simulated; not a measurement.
{"formula": "Gd2Ru2O7", "space_group": "Fd-3m", "property": "surface energy and band edges", "of": {"face": "(1 1 0)", "termination": "half a plane of GdRu, with 2 O at 0.29 Å beneath it as cut"}, "method": {"name": "r²SCAN on a slab", "program": "dft", "known_error": "Magnets with a gap are untested, and on ten faces of other crystals ionisation energies were on average 0.8 eV too low in r²SCAN and 0.4 eV off in HSE06, and up to 1.7 and 1.1 too low."}, "notes": ["The slab was started in the crystal's magnetic order, and no other was tried at the face.", "The moments are sizes, for each element's outermost atoms, however deep those lie. Each is within a sphere whose radius is about 0.4 of its atom's shortest bond, so a change in that bond at the face changes the value by that alone.", "The cut leaves half of one plane on each side, and a face that ends in a whole plane can have very different values.", "The cut breaks 21.6 Gd–O (2.22 to 2.50 Å) and 8.1 Ru–O (1.99 to 2.02 Å) bonds per nm², for the two new faces together.", "The slab's atoms weren't shaken in DFT, so any distortion that orders the orbitals at the face may have been missed. In our tests with a U on six faces whose ions have a choice of orbitals, shaking lowered two surface energies, by 12 and 23%.", "The slab is bare and stoichiometric. A learned potential (PET-OMat, with Tb for Gd) chose its cut and starting positions, from which r²SCAN relaxed it, with its middle held. A reconstruction may have been missed.", "The remaining notes are on the crystal's structure and ground state.", "r²SCAN can choose the wrong magnetic order, or give one to a crystal that really has none."], "caution": "Some of these results are doubtful; see the notes after them.", "values": {"surface_energy_J_per_m2": 1.6, "ionisation_energy_eV": 4.26, "electron_affinity_eV": 4.14, "gap_at_face_eV": 0.13, "tensile_surface_stress_averaged_over_directions_N_per_m": 0.1, "outer_atoms_move_out_from_slab_middle_A": {"Gd": -0.17, "Ru": -0.47}, "moment_within_spheres_of_topmost_atoms_μB": {"Gd": 6.79, "Ru": 1.55}, "their_moment_within_spheres_in_the_crystal_μB": {"Gd": 6.83, "Ru": 1.17}}, "structure": {"origin_choice": 2, "cell": {"a": 10.233}, "sites": [["Gd", "16c", 0, 0, 0], ["Ru", "16d", 0.5, 0.5, 0.5], ["O", "8a", 0.125, 0.125, 0.125], ["O", "48f", 0.416, 0.125, 0.125]], "relaxed_in": "r²SCAN", "starting_structure": "a calculated one from the Materials Project", "slab": {"atoms": 132, "thickness_A": 21.7, "surface_cell": {"a": 7.24, "b": 10.23, "gamma": 90.0}}}, "ground_state": {"method": "r²SCAN", "program": "dft", "energy_above_hull_meV_per_atom": 0, "magnetic_order": "antiferromagnetic", "kind_of_order_is_decided_in_this_method": false}, "notes_on_the_results": {"notes": ["Relaxing forms new Ru–O bonds of 1.99 Å in place of severed ones.", "It moves O atoms by up to 2.2 Å, so the values are of a face that has rearranged, and may no longer end as it was cut.", "A calculation of the band edges in HSE06 failed.", "Another cut of this face gives 1.42 J/m².", "The remaining notes are on the crystal's structure and ground state.", "The magnetic order is undecided, since the states that were compared may fill their orbitals differently.", "In its magnetic order, a distortion shifts atoms by up to 0.02 Å, which is averaged out in the structure that is given.", "Without a U, the gap in r²SCAN of a compound with moments on an open d shell can be several times too narrow.", "The ground state leaves out spin–orbit coupling, which is strong on Ru, and can change or remove the moments, and with them the order and any gap."]}, "run_times": {"this_property": ["The learned potential PET-OMat, first guess at the structure, which DFT may not use (44 atoms): 12 s on 4 vCPUs (AMD EPYC).", "The learned potential PET-OMat, screening and relaxations of candidate slabs, 6 runs: from 14 s (at most 96 atoms) to 9.9 min (at most 200 atoms, 4 faces) on 16 vCPUs, summing to 22 min.", "r²SCAN single point, 14 runs (spin-polarised): from 29 s (44 atoms, 4×4×4 k-mesh) to 7.3 min (132 atoms, 12 k-points, cell with vacuum) on 16 vCPUs (AMD EPYC), summing to 36 min.", "r²SCAN single point, 5 runs (spin-polarised, cell with vacuum): from 6.5 min (88 atoms, 48 k-points) to 37 min (264 atoms, 6 k-points) on 32 vCPUs, summing to 1.8 h.", "r²SCAN relaxation in a fixed cell, 6 runs (spin-polarised, cell with vacuum): from 4.1 min (44 atoms, 16 k-points, 9 steps) to 12 min (88 atoms, 16 k-points, 10 steps) on 16 vCPUs (AMD EPYC), summing to 53 min.", "r²SCAN relaxation in a fixed cell (132 atoms, 20 k-points, spin-polarised, cell with vacuum, 7 steps): 13 min on 32 vCPUs (AMD EPYC).", "r²SCAN single point with band energies (132 atoms, 48 k-points, bands at 14 k-points, spin-polarised, cell with vacuum): 13 min on 32 vCPUs (AMD EPYC).", "r²SCAN single point with band energies, 4 runs (spin-polarised): from 14 s (44 atoms, 18 k-points, bands at 1 k-point) to 9.3 min (132 atoms, 12 k-points, bands at 14 k-points, cell with vacuum) on 16 vCPUs (AMD EPYC), summing to 16 min.", "HSE06 single point with band energies (44 atoms, 18 k-points, bands at 1 k-point, spin-polarised): 87 s on 32 vCPUs (AMD EPYC).", "HSE06 single point, with its SCF unconverged (88 atoms, 6 k-points, spin-polarised, cell with vacuum): 21 min on 32 vCPUs (AMD EPYC).", "HSE06 single point, unfinished, 2 runs (88 atoms, 6 k-points, spin-polarised, cell with vacuum): 20 h each on 32 vCPUs (AMD EPYC).", "HSE06 single point (44 atoms, 9 k-points, spin-polarised, cell with vacuum): 77 min on 16 vCPUs (AMD EPYC).", "r²SCAN single point, out of memory, 2 runs (264 atoms, 20 k-points, spin-polarised, cell with vacuum): 14 s each on 16 vCPUs (AMD EPYC).", "Together these used 1419 vCPU-hours.", "These runs were for 6 cuts of its faces together."]}}